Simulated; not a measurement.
{"step": "Si3H8* → SiH3SiH2* + SiH3*", "covered_by": "iPr-dad*, 1 in the cell, or 0.6 a nm²", "abbreviations": {"iPr-dad": "1,4-diisopropyl-1,4-diazabutadiene, C8H16N2"}, "face": "NiSi(111)", "about": "Part of a network of reactions for the thermal atomic layer deposition of NiSi on itself. The slab was cut from the crystal at rev-vdW-DF2's lattice (a = 5.156, b = 3.364, c = 5.600 Å), and is 8.2 Å thick, with its lowest 57% of atoms held and Ni and Si outermost. In rev-vdW-DF2 it had the lowest surface energy, by only 1 to 3%, of 39 endings of 9 low-index faces that aren't polar, each in its smallest cell, at chemical potentials midway between those of the film's equilibria with its two neighbouring solids. In rev-vdW-DF2's tests of this slab with Cl, CO and an adatom, a finer k-mesh than the energies' moved an energy of adsorption by up to 0.01 eV (0.8%), a wider cell (where the site was the same) by 0.009 eV (0.7%), and more held layers by 0.03 eV (2.3%), where the percentages are of those energies' mean size.", "method": "Plane-wave PAW DFT in our DFT code. rev-vdW-DF2 made the structures and vibrations, from starts that learned potentials proposed, and r²SCAN+rVV10, optB88-vdW and RPBE are single points on those structures. optB88-vdW is close kin to rev-vdW-DF2, so their agreement shows little. RPBE has no dispersion, so it binds large fragments too weakly, to the slab and to each other. A star marks what is adsorbed. Energies are electronic, with no zero-point energy unless they say so. PET-MAD ran with D3 dispersion. The slab is Ni56Si64, with its lowest 68 atoms held, in a cell of 1.54 nm² by 27.5 Å, with a dipole correction. Its k-mesh is 2×2 shifted for structures and 3×3 shifted for energies, which are extrapolated from a Gaussian smearing of 0.2 eV. Each energy had a search for lower electronic states. rev-vdW-DF2's also tested for a magnet, and the other methods have spin only where it found one. In a bond or a structure the slab's atoms are marked (s) and the layer's (l), and z is from the slab's highest atom under the layer alone. Atoms count as bonded within 1.22 times the sum of their covalent radii plus 0.1 Å, and hollows of different stacking aren't told apart. Wavenumbers are with the slab held still, so by the reduced mass the stretch of a bond to one of its atoms is too low, by up to about half where that atom is much the lighter. The layer is held still too, so the stretch of a heavy atom's bond to one of its light atoms can be several times too low. The layer's copies are spectators, and whatever the equation names is added to them. Every structure has that same count, which stay whole on the slab but are arranged anew, and its energy is taken against the layer alone, as its own search arranged it, which needn't be the lowest way. What is added can squeeze the spectators into the rest of a small cell, which can cost more than on a wide face at this coverage. Only a metal atom that is added, bare or in a complex, may bond to spectators, and not if one of its ligands is their like. Any other bond to one counts as another species, and so as another step. Whether such a layer would form, or last at a process's temperature, isn't tested here. Each reactant and product is at its lowest found, in a cell of its own with the whole layer. But Si3H8* was sought by landing the free molecule, so a lower form may lie behind a barrier. A path may pass through such a form, and the values still count from the given one.", "the_layer_alone_in_rev-vdW-DF2": {"copies_by_their_bonds": {"C to 1 Si; N to 1 Si (×2)": 1}}, "search": "The learned potential PET-MAD began 18 scans and 40 guesses with the bonds half made, tried tops in 112 further arrangements of the spectators, and refined the lowest. DFT tried 2 of its lowest paths, and a lower one may exist. Moves between sites, of the spectators too, are taken to be faster than the step.", "known_errors": ["Against 15 barriers of small molecules on Ru, Rh, Ir and NiAl, derived from measurements (three are those of functionals that match molecular beams, one of them RPBE), the mean absolute error was 0.41 eV (46% of the mean size) in rev-vdW-DF2, 0.50 (55%) in r²SCAN+rVV10, 0.35 (39%) in optB88-vdW and 0.16 (18%) in RPBE. On average rev-vdW-DF2 put the 7 from the gas 0.56 eV (77%) too low, the 5 splittings on the surface 0.29 eV (31%) too low and the 3 recombinations 0.28 eV (22%) too high. In rev-vdW-DF2, 29 differences between them of over 0.2 eV (0.87 on average) were 58% off, and 86% had the right sign. So rev-vdW-DF2 missed our pass mark (0.2 eV and 25%, with differences under 50% off and 85% right in sign). RPBE met it. Trends between faces are barely tested. No measured case had a halogen, a precursor or a large ligand, or was on Mo or a silicide.", "That check is of clean faces. Among spectators only two values were checked, water's binding among O on Ru and CO's barrier to burning among O on Rh (with 0.44 of a layer, against the measured 0.5), and the mean absolute error was 0.18 eV (20% of the mean size) in rev-vdW-DF2, 0.33 (37%) in r²SCAN+rVV10, 0.18 (21%) in optB88-vdW and 0.27 (30%) in RPBE. These are too few for a pass.", "A lower arrangement may exist. A fragment that is no step's reactant has seldom had such a start.", "Of 161 random states and tops on covered faces, a search twice as long from another seed found one lower by over 0.1 eV for 29 (18%), by 1.12 eV at most, and only a higher one for 25. It found one for 1 of the 2 that had none.", "In 14 random cases with no spin in the narrower cells, VASP's r²SCAN+rVV10 gave the saddles' heights over their two ends within 0.008 eV of this program's on average (1.0% of their mean size), and 0.04 eV at worst."], "outcome": "The top is a saddle that was converged on DFT's forces, with a negative curvature along its mode. DFT relaxations from its two sides gave the structures before and after it. Those could stop at 0.05 eV/Å, so either may be a shelf and no true minimum.", "top_above_the_reactants_eV": {"covered": {"rev-vdW-DF2": 0.49, "r²SCAN+rVV10": 0.32, "optB88-vdW": 0.8, "RPBE": 0.89, "range": "0.57 eV, 91% of their mean size (0.48 eV without RPBE)"}}, "top_above_the_free_molecule_eV": {"covered": {"rev-vdW-DF2": -0.16, "r²SCAN+rVV10": -0.31, "optB88-vdW": 0.01, "RPBE": 1.21, "range": "1.52 eV, 360% of their mean size (0.32 eV without RPBE)", "signs": "differ, but only by RPBE's"}, "clean": {"rev-vdW-DF2": -0.07, "r²SCAN+rVV10": -0.25, "optB88-vdW": 0.14, "RPBE": 1.15}}, "top_above_the_products_eV": {"covered": {"rev-vdW-DF2": 1.96, "r²SCAN+rVV10": 1.99, "optB88-vdW": 2.23, "RPBE": 2.29, "range": "0.33 eV, 16% of their mean size (0.27 eV without RPBE)"}, "clean": {"rev-vdW-DF2": 1.95, "r²SCAN+rVV10": 1.98, "optB88-vdW": 2.23, "RPBE": 2.26}}, "reaction_energy_eV": {"covered": {"rev-vdW-DF2": -1.47, "r²SCAN+rVV10": -1.67, "optB88-vdW": -1.43, "RPBE": -1.4, "range": "0.27 eV, 18% of their mean size (0.24 eV without RPBE)", "signs": "agree"}}, "rise_of_the_top_from_the_clean_face_eV": {"rev-vdW-DF2": -0.09, "r²SCAN+rVV10": -0.07, "optB88-vdW": -0.13, "RPBE": 0.07, "range": "0.20 eV, of values near zero (0.06 eV without RPBE)", "signs": "differ, but only by RPBE's"}, "entrance": "PET-MAD pressed the molecule through the layer onto the slab and lifted it off in several ways, and DFT relaxed only the highest point of the lowest one or two, with the height of its centre held and springs that keep its bonds from stretching far, which can raise it. A point whose layer then moved by over 0.8 Å is passed over, so the easiest way in may be lower. It lay 5.5 Å from the slab, and at -0.16 eV against the free molecule in rev-vdW-DF2. So no clear barrier over the gas was seen, but the potential may hide one further in. The layer moved by up to 0.5 Å in that relaxation, so a point further in may lie higher.", "rates": {"about": "By transition-state theory, at kT/h over the highest in free energy of the top and the two sides, with no tunnelling, diffusion or count of equivalent paths. Where two fragments meet, a constant is per site, and is to be multiplied by both coverages. The adsorbate's atoms vibrate harmonically on a rigid slab, with imaginary modes and those under 50 cm⁻¹ raised to that, which understates the entropy of what is loosely bound. They leave out the layer's own vibrations and the entropy of its arrangements.", "°C": [200, 300, 400], "forward": {"rev-vdW-DF2_zero_point_change_to_the_top_eV": -0.09, "rev-vdW-DF2_prefactor_over_the_top_at_300_°C_per_s": "4.4e+10", "log10_rate_constant_per_s": {"rev-vdW-DF2": [6.4, 7.1, 7.6], "r²SCAN+rVV10": [8.2, 8.6, 8.9], "optB88-vdW": [3.1, 4.4, 5.3], "RPBE": [2.2, 3.6, 4.6], "range": [6.0, 5.0, 4.3], "range_without_RPBE": [5.1, 4.2, 3.6]}}, "backward": {"rev-vdW-DF2_zero_point_change_to_the_top_eV": -0.09, "rev-vdW-DF2_prefactor_over_the_top_at_300_°C_per_s": "1.7e+11", "log10_rate_constant_per_s": {"rev-vdW-DF2": [-8.7, -5.2, -2.8], "r²SCAN+rVV10": [-9.0, -5.5, -3.0], "optB88-vdW": [-11.5, -7.6, -4.8], "RPBE": [-12.2, -8.1, -5.3], "range": [3.5, 2.9, 2.5], "range_without_RPBE": [2.8, 2.4, 2.0]}}, "from_the_gas": {"about": "Of an ideal gas that is trapped at every collision, and then either leaves or takes this step, on 15 sites a nm². It assumes a free way to where the path begins, which may be a ready hole in the layer, so the real chance may be orders of magnitude lower.", "collisions_per_site_and_s_at_10_Pa": [8400.0, 7600.0, 7000.0], "log10_chance_per_collision_if_the_way_in_is_free": {"rev-vdW-DF2": [-3.5, -3.8, -4.0], "r²SCAN+rVV10": [-1.9, -2.5, -2.9], "optB88-vdW": [-5.3, -5.3, -5.3], "RPBE": [-18.1, -15.9, -14.3], "range": [16.2, 13.4, 11.4], "range_without_RPBE": [3.4, 2.8, 2.4]}}}, "in_rev-vdW-DF2": {"apart": {"Si3H8*": "it lies clear of the slab", "SiH3SiH2*": "Si to 1 Si", "SiH3*": "Si to 1 Si"}, "along_the_path": {"before": {"eV_against_the_top_on_the_structures_mesh": -0.48, "parting_Si5–Si8_Å": 2.36, "bonded": "Si to 2 Ni and 1 Si; H to 1 Ni (×2)"}, "top": {"eV_against_the_top_on_the_structures_mesh": 0.0, "parting_Si5–Si8_Å": 2.54, "bonded": "Si to 1 Si; Si to 2 Ni and 2 Si; H to 1 Ni (×2)"}, "after": {"eV_against_the_top_on_the_structures_mesh": -0.21, "parting_Si5–Si8_Å": 3.35, "bonded": "Si to 1 Si; Si to 2 Ni and 1 Si; H to 1 Ni (×2)"}}, "at_the_top": {"bonds_to_the_slab_Å": {"Si5–Si(s)": [2.62], "Si8–Ni(s)": [2.33, 2.44], "Si8–Si(s)": [2.76, 2.88], "H10–Ni(s)": [1.62], "H11–Ni(s)": [1.61]}, "own_bonds_Å": {"Si1–H2": 1.5, "Si1–H3": 1.5, "Si1–H4": 1.55, "Si1–Si5": 2.35, "Si5–H6": 1.52, "Si5–H7": 1.51, "Si5–Si8": 2.54, "Si8–H9": 1.52, "Si8–H10": 1.66, "Si8–H11": 1.65}, "bader_charge_e": -0.21, "bader_charges_e": {"Si1": 1.66, "Si5": 1.37, "Si8": 1.49}, "work_function_eV": {"the_layer_alone": 3.88, "with_it": 3.9}, "wavenumbers_cm-1": "115i 51 74 94 128 189 199 219 258 316 400 431 450 473 482 535 555 677 723 834 843 889 909 1104 1218 1398 1450 1696 1943 1999 2038 2109 2128", "to_the_nearest_spectators_Å": ["H6–H(l) 2.47"], "structure_Å": "Si1 0.00 0.00 3.00; H2 -1.16 0.81 3.48; H3 0.22 -1.16 3.92; H4 -0.49 -0.68 1.69; Si5 1.94 1.17 2.39; H6 1.37 2.54 2.07; H7 2.76 1.47 3.63; Si8 3.27 -0.89 1.70; H9 3.82 -2.04 2.53; H10 4.68 -0.07 1.44; H11 1.87 -1.63 1.20; Si(s) 2.48 0.97 -0.17; Ni(s) 2.17 -1.54 -0.38; Si(s) 4.21 -2.66 -0.37; Ni(s) 4.53 -0.31 -0.16; H(l) -0.52 3.39 3.42"}}, "notes": ["Some of the clean face's values are from a cell of another width.", "In RPBE the reactant lies above the free molecule at this structure, so barriers and rates from that state mean little there."], "doubts": ["Some of these results are doubtful; see the notes after them."], "notes_on_the_results": {"doubts": ["In rev-vdW-DF2 1 of 5 starts of Si3H8* didn't stay as they were. The lowest of those became SiH3SiHSiH3* + H*, 1.05 eV below the given state, which may be short-lived."]}, "run_times": ["a search for a fragment's layers with the learned potential PET-MAD (276 atoms): 7,691 s on 16 vCPUs (AMD EPYC).", "anneals by molecular dynamics, and relaxations with a learned potential, and not DFT (146 atoms): 81 s on one shared H100.", "relaxations with a learned potential, and not DFT (146 atoms): 2 s on one shared H100.", "rev-vdW-DF2 relaxation of a slab in our DFT code, 4 runs (146 atoms): 213 to 655 s each on 16 vCPUs (AMD EPYC).", "rev-vdW-DF2 single point on a slab in our DFT code, with a search for lower electronic states, 3 runs (146 to 157 atoms): 67 to 1,071 s each on 16 vCPUs (AMD EPYC, Intel Xeon).", "a search for a fragment's poses with the learned potential PET-MAD (131 atoms): 1,126 s on 16 vCPUs (AMD EPYC).", "a search for a step's saddles with the learned potential PET-MAD, 2 runs (131 to 157 atoms): 5,292 to 7,601 s each on 16 vCPUs (AMD EPYC).", "a search for a fragment's poses among spectators with the learned potential PET-MAD (157 atoms): 1,928 s on 16 vCPUs (Intel Xeon).", "rev-vdW-DF2 search for a saddle and its ends in our DFT code, with the learned potential PET-MAD choosing the steps (157 atoms): 5,736 s on 16 vCPUs (AMD EPYC).", "r²SCAN+rVV10 single point on a slab in our DFT code, with a search for lower electronic states, 2 runs (146 to 157 atoms): 305 to 491 s each on 16 vCPUs (AMD EPYC).", "optB88-vdW single point on a slab in our DFT code, with a search for lower electronic states, 2 runs (146 to 157 atoms): 92 to 128 s each on 16 vCPUs (AMD EPYC).", "RPBE single point on a slab in our DFT code, with a search for lower electronic states, 2 runs (146 to 157 atoms): 86 to 122 s each on 16 vCPUs (AMD EPYC, Intel Xeon).", "rev-vdW-DF2 force constants of an adsorbate by finite differences in our DFT code, 2 runs (157 atoms): 815 to 1,652 s each on 16 vCPUs (AMD EPYC, Intel Xeon)."]}